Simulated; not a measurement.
{"formula": "Sr2Cu2Sn", "space_group": "C2/c", "property": "Mössbauer parameters", "of": {"nucleus": "119Sn"}, "method": {"name": "r²SCAN", "program": "dft", "known_error": "In our tests its isomer shifts missed 27 measured ones by 0.12 mm/s on average, and its splittings were typically a quarter off, and too large for tin(II)."}, "notes": ["The parameters are for atoms at rest. Velocities are for the γ ray of 23.87 keV. The splitting has the sign of eQVzz, for the excited level's tabulated quadrupole moment Q of −132 mb (Stone, IAEA, INDC(NDS)-0833, 2021).", "The isomer shift is against CaSnO₃ or SnO₂, from the density at the nucleus by a straight line that is fitted to the measured shifts of 27 sites. How well it ranks similar crystals hasn't been tested.", "Spin–orbit coupling is left out, which can move the gradients at and beside Sn. In our tests it moved some heavy elements' by next to nothing, and Bi's in Bi₂Se₃ by over half."], "structure": {"cell": {"a": 10.222, "b": 5.92, "c": 8.477, "beta": 104.07}, "sites": [["Sr", "8f", 0.149, 0.1438, 0.1493], ["Cu", "8f", 0.1433, 0.3581, 0.4971], ["Sn", "4e", 0, 0.6425, 0.25]], "relaxed_in": "r²SCAN", "starting_structure": "a calculated one from the Alexandria database"}, "values": {"sites": {"Sn": {"isomer_shift_mm_per_s": 1.74, "quadrupole_splitting_mm_per_s": -0.27, "Vzz_1e21_V_per_m2": 3.31, "asymmetry": 0.14, "Vzz_axis": "at 61° to its shortest bond (to Cu)"}}}, "ground_state": {"method": "r²SCAN", "program": "dft", "energy_above_hull_meV_per_atom": 123, "magnetic_order": "none"}, "notes_on_the_results": {"notes": ["By Löwdin's projections, Sn's valence shell holds 1.34 s and 3.36 p electrons, of which the p orbital along the axis of Vzz holds 1.11 electrons, and the two across it 1.13 each on average. These counts move charge from anions to cations, so they compare only between sites with like neighbours, and to about 0.03 electron. In our tests an imbalance of under 0.2 electron followed the gradient poorly. In a few test crystals an s electron was worth about +3.6 mm/s of shift, and a p electron −0.4."]}, "run_times": {"this_property": ["r²SCAN single point with electric field gradients, 2 runs (10 atoms): 19 s (784 k-points) and 51 s (1,680 k-points) on 16 vCPUs.", "r²SCAN single point (10 atoms, 405 k-points): 11 s on 16 vCPUs (AMD EPYC).", "Together these used 22 vCPU-minutes."]}}